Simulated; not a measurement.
{"step": "Ti(N(CH3)2)4* → Ti(N(CH3)2)3* + N(CH3)2*", "covered_by": "Cl*, 16 in the cell, or 8.8 a nm²", "face": "C54-TiSi₂(111)", "about": "Part of a network of reactions for the thermal atomic layer deposition of TiSi2 on itself. The slab was cut from the crystal at rev-vdW-DF2's lattice (a = 4.805, b = 8.267, c = 8.541 Å), and is 6.9 Å thick, with its lowest 42% of atoms held and Si outermost. In rev-vdW-DF2 it had the lowest surface energy of 26 endings of 9 low-index faces that aren't polar, each in its smallest cell, at chemical potentials midway between those of the film's equilibria with its two neighbouring solids. In rev-vdW-DF2's tests of this slab with Cl, CO and an adatom, a finer k-mesh than the energies' moved an energy of adsorption by up to 0.01 eV (1.1%), a wider cell (where the site was the same) by 0.006 eV (0.5%), and more held layers by 0.04 eV (3.5%), where the percentages are of those energies' mean size. The film is taken to be this form of the crystal, though it may grow in another, or be amorphous.", "method": "Plane-wave PAW DFT in our DFT code. rev-vdW-DF2 made the structures and vibrations, from starts that learned potentials proposed, and r²SCAN+rVV10, optB88-vdW and RPBE are single points on those structures. optB88-vdW is close kin to rev-vdW-DF2, so their agreement shows little. RPBE has no dispersion, so it binds large fragments too weakly, to the slab and to each other. A star marks what is adsorbed. Energies are electronic, with no zero-point energy unless they say so. PET-MAD ran with D3 dispersion. The slab is Ti32Si64, with its lowest 40 atoms held, in a cell of 1.82 nm² by 27.5 Å, with a dipole correction. Its k-mesh is 2×2 shifted for structures and 2×2 shifted for energies, which are extrapolated from a Gaussian smearing of 0.2 eV. Each energy had a search for lower electronic states. rev-vdW-DF2's also tested for a magnet, and the other methods have spin only where it found one. In a bond or a structure the slab's atoms are marked (s) and the layer's (l), and z is from the slab's highest atom under the layer alone. Atoms count as bonded within 1.22 times the sum of their covalent radii plus 0.1 Å, and hollows of different stacking aren't told apart. Wavenumbers are with the slab held still, so by the reduced mass the stretch of a bond to one of its atoms is too low, by up to about half where that atom is much the lighter. The layer is held still too, so the stretch of a heavy atom's bond to one of its light atoms can be several times too low. The layer's copies are spectators, and whatever the equation names is added to them. Every structure has that same count, which stay whole on the slab but are arranged anew, and its energy is taken against the layer alone, as its own search arranged it, which needn't be the lowest way. What is added can squeeze the spectators into the rest of a small cell, which can cost more than on a wide face at this coverage. Only a metal atom that is added, bare or in a complex, may bond to spectators, and not if one of its ligands is their like. Any other bond to one counts as another species, and so as another step. Whether such a layer would form, or last at a process's temperature, isn't tested here. Each reactant and product is at its lowest found, in a cell of its own with the whole layer. But Ti(N(CH3)2)4* was sought by landing the free molecule, so a lower form may lie behind a barrier. A path may pass through such a form, and the values still count from the given one.", "the_layer_alone_in_rev-vdW-DF2": {"copies_by_their_bonds": {"Cl to 1 Si": 6, "Cl to 1 Si and 1 Ti": 6, "Cl to 2 Ti": 2, "Cl to 1 Si and 2 Ti": 2}, "it_rebuilds_the_face": "It moves atoms of the slab by up to about 1.2 Å."}, "search": "The learned potential PET-MAD began 18 scans and 40 guesses with the bonds half made, tried tops in 64 further arrangements of the spectators, and refined the lowest. A further search put DFT's top on the clean face among the spectators. DFT tried only the lowest few paths, and a lower one may exist. Moves between sites, of the spectators too, are taken to be faster than the step.", "known_errors": ["Against 15 barriers of small molecules on Ru, Rh, Ir and NiAl, derived from measurements (three are those of functionals that match molecular beams, one of them RPBE), the mean absolute error was 0.41 eV (46% of the mean size) in rev-vdW-DF2, 0.50 (55%) in r²SCAN+rVV10, 0.35 (39%) in optB88-vdW and 0.16 (18%) in RPBE. On average rev-vdW-DF2 put the 7 from the gas 0.56 eV (77%) too low, the 5 splittings on the surface 0.29 eV (31%) too low and the 3 recombinations 0.28 eV (22%) too high. In rev-vdW-DF2, 29 differences between them of over 0.2 eV (0.87 on average) were 58% off, and 86% had the right sign. So rev-vdW-DF2 missed our pass mark (0.2 eV and 25%, with differences under 50% off and 85% right in sign). RPBE met it. Trends between faces are barely tested. No measured case had a halogen, a precursor or a large ligand, or was on Mo or a silicide.", "In all 26 whole reactions that were checked against tabulated enthalpies (of metal halides, carbonyls and RuO₄), all four methods put the way from the gaseous precursor to the film too far uphill, by a mean 1.6 to 1.9 eV a molecule (47% to 57% of the mean size). Their spread doesn't show this error, and how it's shared among the steps is unknown.", "That check is of clean faces. Among spectators only two values were checked, water's binding among O on Ru and CO's barrier to burning among O on Rh (with 0.44 of a layer, against the measured 0.5), and the mean absolute error was 0.18 eV (20% of the mean size) in rev-vdW-DF2, 0.33 (37%) in r²SCAN+rVV10, 0.18 (21%) in optB88-vdW and 0.27 (30%) in RPBE. These are too few for a pass.", "A lower arrangement may exist. A fragment that is no step's reactant has seldom had such a start.", "Of 161 random states and tops on covered faces, a search twice as long from another seed found one lower by over 0.1 eV for 29 (18%), by 1.12 eV at most, and only a higher one for 25. It found one for 1 of the 2 that had none.", "In 14 random cases with no spin in the narrower cells, VASP's r²SCAN+rVV10 gave the saddles' heights over their two ends within 0.008 eV of this program's on average (1.0% of their mean size), and 0.04 eV at worst."], "outcome": "On the lowest proposed path DFT couldn't converge this step's saddle, so the barrier is only an estimate, which may be too high or too low. The top is no stationary point: DFT relaxed it with its reacting coordinates held where PET-MAD's path was highest, and with springs on any other bond within the adsorbate that was about to part. ", "top_above_the_reactants_eV": {"clean": {"rev-vdW-DF2": 0.31, "r²SCAN+rVV10": 0.35, "optB88-vdW": 0.31, "RPBE": 0.26}}, "top_above_the_free_molecule_eV": {"clean": {"rev-vdW-DF2": -1.55, "r²SCAN+rVV10": -1.68, "optB88-vdW": -1.68, "RPBE": 0.64}}, "in_rev-vdW-DF2": {"apart": {"Ti(N(CH3)2)4*": "it lies clear of the slab"}, "at_the_top": {"bonds_to_the_slab_Å": {"N6–Si(s)": [1.8]}, "own_bonds_Å": {"C2–N6": 1.47, "N6–C7": 1.47, "Ti1–N15": 1.93, "C11–N15": 1.45, "N15–C16": 1.46, "Ti1–N24": 1.93, "C20–N24": 1.46, "N24–C25": 1.46, "Ti1–N33": 1.91, "C29–N33": 1.46, "N33–C34": 1.45}, "bader_charge_e": 0.15, "bader_charges_e": {"Ti1": 1.95, "C2": 0.3, "N6": -1.38, "C7": 0.3, "C11": 0.34, "N15": -1.09, "C16": 0.33, "C20": 0.34, "N24": -1.08, "C25": 0.34, "C29": 0.34, "N33": -1.06, "C34": 0.34}, "work_function_eV": {"the_layer_alone": 5.46, "with_it": 4.52}, "wavenumbers_cm-1": "122i 42 47 61 86 98 101 109 115 118 132 163 174 178 192 195 212 217 222 225 232 237 245 253 274 280 284 307 313 330 334 348 361 376 394 494 544 557 562 887 929 930 947 1021 1030 1033 1035 1041 1052 1055 1056 1091 1098 1100 1101 1114 1119 1121 1125 1207 1216 1220 1221 1378 1380 1383 1384 1400 1402 1403 1407 1409 1412 1415 1421 1425 1426 1430 1435 1437 1439 1441 1445 1448 1454 1456 1460 2855 2865 2869 2875 2880 2881 2883 2886 2898 2919 2927 2927 2935 2939 2982 3005 3022 3027 3031 3031 3034 3039 3059 3119", "to_the_nearest_spectators_Å": ["Ti1–Cl(l) 2.63", "Ti1–Cl(l) 2.65", "H14–Cl(l) 2.46", "H28–Cl(l) 2.64"]}}, "notes": ["Ti(N(CH3)2)4* is bound differently on the clean face (Ti to 2 Si and 1 Ti; N to 1 Si (×2)), so the two faces' values are of unlike states.", "The two faces' tops are bound in unlike ways, so their difference includes a change of path.", "In RPBE the reactant lies above the free molecule at this structure, so barriers and rates from that state mean little there."], "doubts": ["The barrier to getting through the layer from the gas has no estimate here, and may be what limits this step.", "Some of these results are doubtful; see the notes after them."], "notes_on_the_results": {"doubts": ["Ti(N(CH3)2)4*, with the layer, moves an atom of the slab by about 1.21 Å, so it doesn't simply lie on the face as that was cut.", "In rev-vdW-DF2 2 of 5 starts of Ti(N(CH3)2)4* didn't stay as they were. The lowest of those became Ti(N(CH3)2)3* + N(CH3)2*, 0.67 eV below the given state, which may be short-lived.", "The top, with the layer, moves an atom of the slab by about 1.77 Å, so it doesn't simply lie on the face as that was cut."]}, "run_times": ["a search for a fragment's layers with the learned potential PET-MAD (128 atoms): 3,250 s on 16 vCPUs (AMD EPYC).", "anneals by molecular dynamics, and relaxations with a learned potential, and not DFT (112 atoms): 88 s on one shared H100.", "relaxations with a learned potential, and not DFT (112 atoms): 1 s on one shared H100.", "rev-vdW-DF2 relaxation of a slab in our DFT code, 5 runs (112 atoms): 82 to 225 s each on 16 vCPUs (AMD EPYC, Intel Xeon).", "rev-vdW-DF2 single point on a slab in our DFT code, with a search for lower electronic states, 4 runs (112 to 149 atoms): 35 to 695 s each on 16 vCPUs (AMD EPYC, Intel Xeon).", "a search for a fragment's poses with the learned potential PET-MAD (133 atoms): 2,240 s on 16 vCPUs (AMD EPYC).", "a search for a step's saddles with the learned potential PET-MAD, 3 runs (133 to 149 atoms): 2,720 to 4,025 s each on 16 vCPUs (AMD EPYC).", "a search for a fragment's poses among spectators with the learned potential PET-MAD (149 atoms): 1,086 s on 16 vCPUs (AMD EPYC).", "rev-vdW-DF2 search for a saddle and its ends in our DFT code, with the learned potential PET-MAD choosing the steps (149 atoms): 2,190 s on 16 vCPUs (AMD EPYC).", "r²SCAN+rVV10 single point on a slab in our DFT code, with a search for lower electronic states, 2 runs (112 to 149 atoms): 102 to 164 s each on 16 vCPUs (AMD EPYC).", "optB88-vdW single point on a slab in our DFT code, with a search for lower electronic states, 2 runs (112 to 149 atoms): 84 to 102 s each on 16 vCPUs (AMD EPYC, Intel Xeon).", "RPBE single point on a slab in our DFT code, with a search for lower electronic states, 2 runs (112 to 149 atoms): 30 to 53 s each on 16 vCPUs (AMD EPYC).", "rev-vdW-DF2 force constants of an adsorbate by finite differences in our DFT code, 7 runs (149 atoms): 1,206 to 3,956 s each on 16 vCPUs (AMD EPYC, Intel Xeon)."]}